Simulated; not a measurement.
{"formula": "BaSnSi3O9", "space_group": "P-6c2", "property": "point defect", "of": {"defect": "Cr on Sn's site"}, "method": {"name": "HSE06 supercell at one k-point, with the atoms held where r²SCAN left them after a search in PBEsol, and corrected for its size", "program": "VASP 6.6.1, with our DFT code for the band gap and the permittivities, and pydefect 0.10.1 for the correction", "known_error": "Twelve levels of V to Ni in five semiconductors, none an oxide or halide, lay 0.2 eV too near the valence band on average and up to 0.75."}, "notes": ["Charges from +2 to −2 were calculated, in a supercell of 84 atoms whose images lie 9.9 Å apart. There, at one mean-value k-point, away from Γ, VASP relaxed 30 defect structures with PBEsol, and then, with r²SCAN, the best at each charge that the defect held. A relaxation stops, often at its first step in the second functional, once it is predicted to gain under 4 meV more in the first or 8 meV in the second, and that gain is counted. One that runs out of steps may have up to 50 meV left. The size correction (after Kumagai and Oba) uses a static permittivity of 7.2 to 8.1 by axis.", "Only the nearest neighbours are listed, so longer bonds may be left out.", "The remaining notes are on the crystal's structure and ground state.", "The gap in r²SCAN is typically 20 to 30% too narrow, by our tests."], "caution": "Some of these results are doubtful; see the notes after them.", "values": {"host_band_gap_eV": 5.8, "stable_charges": [1, 0, -1], "transition_levels": [{"charges": "+1/0", "above_valence_band_eV": 0.46, "below_conduction_band_eV": 5.34}, {"charges": "0/-1", "above_valence_band_eV": 2.14, "below_conduction_band_eV": 3.65}]}, "structure": {"cell": {"a": 6.753, "c": 9.888}, "sites": [["Ba", "2a", 0, 0, 0], ["Sn", "2c", "1/3", "2/3", 0], ["Si", "6k", 0.4479, 0.0503, 0.25], ["O", "6k", 0.4173, 0.2774, 0.25], ["O", "12l", 0.0873, 0.41, 0.1144]], "relaxed_in": "r²SCAN", "starting_structure": "a measured one from the Crystallography Open Database"}, "ground_state": {"method": "r²SCAN", "program": "our DFT code", "energy_above_hull_meV_per_atom": 0, "magnetic_order": "none"}, "notes_on_the_results": {"notes": ["VASP then ran HSE06 on four of the defect's structures and on the perfect cell, with the atoms held. Those are the states that were stable in r²SCAN or might become so, with any other spin that lay lowest in PBEsol but that neither of the two could hold, and the hybrid hasn't tested any other charge. The valence-band top is the perfect cell's highest level, moved by r²SCAN's step from its k-point to the true top, and the gap of 5.8 eV is HSE06's by our DFT code. These values leave out spin–orbit coupling, which hardly changes the ground state's gap.", "As the Fermi level rises through the gap, the defect's charge goes from +1 to 0, then −1. (+1/0) lies 0.46 eV above the valence-band top and 5.34 eV below the conduction-band bottom. (0/−1) lies 2.14 eV above the valence-band top and 3.65 eV below the conduction-band bottom.", "Counting from the valence-band top, the study from r²SCAN's energies, in the same gap, has (+2/+1) at 0.36 eV; (+1/0) at 1.22 eV; (0/−1) at 2.62 eV.", "At a charge of +1, with one unpaired electron and 87% of the atoms' spin on one Cr, it has 6 O at 1.87 Å, where Sn had 6 O at 2.04 Å. At a charge of 0, with two unpaired electrons and 96% of the atoms' spin on one Cr, it has 6 O at 1.89 to 1.94 Å, where Sn had 6 O at 2.04 Å. At a charge of −1, with three unpaired electrons and 99% of the atoms' spin on one Cr, it has 6 O at 1.98 Å, where Sn had 6 O at 2.04 Å.", "At a charge of 0 and −2 at least one starting structure didn't settle, or rearranged the whole cell, and is left out. Where Cr has a partly filled d or f shell, its levels are less sure, since its structures and spins come from semilocal functionals, and a hybrid too can misplace such a shell.", "HSE06 often makes so wide a gap too narrow, by a few tenths of an eV or, in the widest, by over 2 eV, so levels may lie further from one edge or both than is given, and one just inside the true gap may be missed."]}, "run_times": {"this_property": ["Our DFT code, r²SCAN single point (28 atoms, 48 k-points): 6 s on 16 vCPUs (AMD EPYC).", "Our DFT code, HSE06 single point with band energies (28 atoms, 18 k-points, bands at 1 k-point): 85 s on 16 vCPUs (AMD EPYC).", "Our DFT code, r²SCAN single point with band energies (28 atoms, 75 k-points, bands at 4 k-points): 21 s on 4 vCPUs (AMD EPYC).", "Our DFT code, r²SCAN DFPT Γ-point phonons, permittivity and Born charges with their ground state (28 atoms, 48 k-points, further k-points of its own for the field's response): 3.0 min on 4 vCPUs (AMD EPYC 9R45).", "pydefect, finite-size charge corrections, 23 runs: 2 to 4 s each on 4 vCPUs, summing to 67 s.", "Its runs, timed or not, include those on the perfect crystal, and the semilocal search for the defect's structures."]}}